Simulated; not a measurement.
{"formula": "C5H11KO8S", "space_group": "P2_1", "property": "large polarons", "method": {"name": "r²SCAN+rVV10, by Fröhlich's model and Feynman's solution of it, from the band masses, the Born charges and the vibrations at Γ, with the response to a field in r²SCAN", "program": "dft", "known_error": "In our tests on six simple semiconductors and halides, the electrons' coupling lay within 20% of the value that follows from measurements in five (listed by Devreese, arXiv:cond-mat/0004497) and was half of it in CuCl (whose measured phonon we took from memory), and holes, edges of d or f bands and compounds of Pb, Bi or Po weren't tested."}, "notes": ["Masses are in electron masses, at the polar phonons' energy from each band edge, and α is the Fröhlich coupling. The model leaves out short-range forces, which can trap a carrier whatever its α.", "Here k is in the reciprocal vectors of the cell that is given.", "The remaining notes are on the crystal's structure and ground state.", "The gap in r²SCAN+rVV10 is typically 20 to 30% too narrow, by our tests."], "caution": "Some of these results are doubtful; see the notes after them.", "values": {"electron_frohlich_coupling": 3.79, "electron_polaron_binding_meV": 167, "electron_polaron_mass_m_e": 2.7, "hole_frohlich_coupling": 10.7, "hole_polaron_binding_meV": null, "hole_polaron_mass_m_e": null, "mean_longitudinal_polar_phonon_meV": 42}, "structure": {"cell": {"a": 5.302, "b": 8.932, "c": 9.626, "beta": 103.32}, "sites": [["K", "2a", -0.0019, 0.0003, 0.4351], ["H", "2a", 0.0635, 0.2718, 0.076], ["H", "2a", 0.0378, 0.5468, 0.9057], ["H", "2a", 0.107, 0.2365, 0.7534], ["H", "2a", 0.1267, 0.9679, 0.8098], ["H", "2a", 0.1631, 0.2723, 0.3131], ["H", "2a", 0.2111, 0.6175, 0.1597], ["H", "2a", 0.4133, 0.0225, 0.1283], ["H", "2a", 0.4477, 0.9327, 0.6758], ["H", "2a", 0.4255, 0.4021, 0.1401], ["H", "2a", 0.4558, 0.6852, 0.6397], ["H", "2a", 0.5116, 0.7899, 0.063], ["C", "2a", 0.1387, 0.7588, 0.9168], ["C", "2a", 0.173, 0.8515, 0.7889], ["C", "2a", 0.2194, 0.7385, 0.1799], ["C", "2a", 0.308, 0.817, 0.0581], ["C", "2a", 0.4451, 0.8562, 0.7641], ["O", "2a", 0.0007, 0.7991, 0.6618], ["O", "2a", 0.0193, 0.2992, 0.8117], ["O", "2a", 0.1903, 0.6052, 0.8985], ["O", "2a", 0.2698, 0.9742, 0.0622], ["O", "2a", 0.305, 0.6893, 0.451], ["O", "2a", 0.3166, 0.1796, 0.6529], ["O", "2a", 0.4522, 0.2145, 0.264], ["O", "2a", 0.4829, 0.9198, 0.378], ["S", "2a", 0.4429, 0.7594, 0.3524]], "relaxed_in": "r²SCAN+rVV10", "starting_structure": "a measured one from the Crystallography Open Database"}, "ground_state": {"method": "r²SCAN+rVV10", "program": "dft", "energy_above_hull_meV_per_atom": 177, "magnetic_order": "none"}, "notes_on_the_results": {"notes": ["ε∞ is 2.52 and ε₀ is 4.50, and 1/ε∞ − 1/ε₀, as a mean over directions, is 0.175. The longitudinal polar modes that screen most lie between 13 and 150 meV. One mean stands for them only roughly.", "Electrons, at Γ: the conductivity mass is 1.1, and α uses ⟨√m⟩² = 1.1. Summed over the polar modes, α is 3.79, and with a mean phonon of 42 meV the length √(ħ/2mω) is 9.0 Å. The polaron is bound by 167 meV, and its mass is 2.7.", "Holes, at a point near k = (0.04, 0.04, −0.17): the conductivity mass is 9.0, and α uses ⟨√m⟩² = 9.1. Summed over the polar modes, α is 10.71, and with a mean phonon of 42 meV the length √(ħ/2mω) is 3.2 Å. The polaron is bound by 637 meV, and its mass is 1600. By direction and band, the masses run from about 5.2 to 16 or more, so one mass stands for them only roughly. The polaron's binding and mass count as no value, since so strongly coupled a carrier may well trap itself and hop, which a large polaron's model doesn't describe.", "Each band within 0.12 eV of an edge is calculated out to 0.4 Å⁻¹ from it, and interpolated smoothly between the calculated directions. The conductivity mass is from the carriers' mean squared speed in those bands, by Boltzmann's weights. Their kT is set to two fifths of the phonons' energy, so that a parabolic band's current would be carried at that energy.", "For the coupling and the range of masses, a band is taken as a parabola in each direction, which understates α and the polaron's mass where it flattens further out. Where it doesn't reach the phonons' energy, the parabola is fitted where it comes nearest to that, and is rough. In the coupling, a split-off band counts by its Boltzmann factor at 300 K, or is left out if it's over 0.04 eV away and flat in some direction. A polaron's mass is the conductivity mass times the factor that Feynman's whole solution gives for the ellipsoid that best fits its band."]}, "run_times": {"this_property": ["r²SCAN+rVV10 finite-difference Γ-point phonons with their ground state (52 atoms, 24 k-points): 16 min on 16 vCPUs (Intel Xeon).", "r²SCAN DFPT permittivity and Born charges with their ground state (52 atoms, 24 k-points, further k-points of its own for the field's response): 41 s on 16 vCPUs (Intel Xeon).", "r²SCAN+rVV10 single point with band energies, 6 runs (52 atoms, 24 k-points): from 12 s (bands at 1 k-point) to 1.8 min (bands at 393 k-points) on 16 vCPUs, summing to 4.6 min.", "Together these used 5.7 vCPU-hours."]}}